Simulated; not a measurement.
{"formula": "PdVS2", "space_group": "Ibam", "property": "band gap", "method": {"name": "HSE06, without phonons or spin–orbit coupling", "program": "dft", "known_error": "In our tests HSE06 left no gap in two magnets that are measured to have one of about 1 eV or more."}, "notes": ["The calculation keeps the crystal's symmetry, so it could miss a gap that needs orbitals or charges to order, or atoms to pair.", "Spin–orbit coupling, which is left out, can open a gap in a partly filled 4d or 5d shell.", "The remaining notes are on the crystal's structure and ground state.", "r²SCAN+rVV10 can give a metal moments that are too large, or that the real one lacks, and can choose the wrong order."], "caution": "The crystal's structure or ground state is in some doubt; see the notes after the results.", "values": {"band_gap_eV": 0.0}, "structure": {"cell": {"a": 5.598, "b": 9.726, "c": 5.651}, "sites": [["Pd", "4a", 0, 0, 0.25], ["V", "4b", 0.5, 0, 0.25], ["S", "8j", 0.2143, 0.3706, 0]], "relaxed_in": "r²SCAN+rVV10", "starting_structure": "a calculated one from the Alexandria database"}, "ground_state": {"method": "r²SCAN+rVV10", "program": "dft", "energy_above_hull_meV_per_atom": 156, "band_gap_eV": 0.0, "magnetic_order": "antiferromagnetic"}, "notes_on_the_results": {"notes": ["The bands touch, cross or nearly do, so any gap is under 0.05 eV.", "The band edges aren't followed once the gap has closed, so how far the bands overlap or have crossed is unknown.", "The remaining notes are on the crystal's structure and ground state.", "Another structure of this formula, one from OQMD in space group P6_3/mmc, lies 68 meV per atom below the crystal.", "The ground state's bands, in r²SCAN+rVV10, touch or overlap only slightly, and that functional can close a real gap."]}, "run_times": {"this_property": ["HSE06 single point with band energies, 3 runs (16 atoms, 75 k-points, spin-polarised): from 91 s (bands at 5 k-points) to 2.1 min (bands at 18 k-points) on 16 vCPUs (Intel Xeon), summing to 5.2 min.", "HSE06 single point with band energies (16 atoms, 75 k-points, bands at 5 k-points, spin-polarised): 55 s on 32 vCPUs (Intel Xeon).", "PBEsol+U single point, 4 runs (16 atoms, 8 k-points, spin-polarised): 6 to 11 s each on 4 vCPUs (Intel Xeon), summing to 32 s.", "PBEsol+U search for the lowest filling of the orbitals (16 atoms, 8 k-points, spin-polarised, light settings): 8 s on 4 vCPUs (Intel Xeon).", "Together these used 1.9 vCPU-hours."]}}